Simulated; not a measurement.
{"formula": "LiCrF4", "space_group": "I4_1md", "property": "effective masses", "method": {"name": "r²SCAN+U without spin–orbit coupling or phonons, as the bare bands' conductivity masses, averaged over each edge's carriers at 300 K", "program": "The DFT code and BoltzTraP2 26.3.1"}, "notes": ["A carrier's mass is the harmonic mean over directions.", "The distance to the next band is the least at one k-point, among the states within 0.1 eV of the edge.", "A density-of-states mass is that of one band with both spins which would hold as many carriers.", "The moments are held in their order, which a real crystal may have lost at 300 K. Another order, even of nearly the same energy, can halve or double a heavy mass.", "These masses can depend strongly on the U, and with the same U two codes differed by a quarter in one of our tests. Real carriers in such a crystal may hop as small polarons, which are left out.", "Coordinates of k are in the reciprocal axes of the conventional cell.", "The remaining notes are on the crystal's structure and ground state.", "In our tests on five chlorides and bromides, the gap in r²SCAN with a U was up to 1.5 eV too narrow. We have tested no fluoride, whose gap may be several eV too narrow.", "r²SCAN+U can choose the wrong magnetic order, or give one to a crystal that really has none."], "caution": "Some of these results are doubtful; see the notes after them.", "values": {"electron_mass_mₑ": 9.4, "electron_masses_by_direction_mₑ": {"in the ab plane": 7.7, "along c": 17}, "electron_density_of_states_mass_mₑ": 7.4, "effective_density_of_conduction_states_at_300_K_per_cm3": 5.1e+20, "conduction_bottom_at": "Γ", "distance_to_the_next_conduction_band_of_its_spin_eV": 0.27, "distance_to_the_conduction_bottom_of_the_other_spin_eV": 1.08, "hole_mass_mₑ": 25, "hole_masses_by_direction_mₑ": {"in the ab plane": 22, "along c": 36}, "hole_density_of_states_mass_mₑ": 22, "effective_density_of_valence_states_at_300_K_per_cm3": 2.6e+21, "valence_top_at": "near k = (0.5, 0, 0)", "distance_to_the_next_valence_band_of_its_spin_eV": 0.0, "distance_to_the_valence_top_of_the_other_spin_eV": 1.76}, "structure": {"cell": {"a": 6.449, "c": 6.013}, "sites": [["Li", "4a", 0, 0, 0], ["Cr", "4a", 0, 0, 0.4756], ["F", "8b", 0, 0.1984, 0.2517], ["F", "8b", 0, 0.1992, 0.7245]], "relaxed_in": "r²SCAN+U (U = 1 eV on Cr)", "starting_structure": "a calculated one from the Alexandria database"}, "ground_state": {"method": "r²SCAN+U", "program": "dft", "energy_above_hull_meV_per_atom": 0, "magnetic_order": "ferromagnetic", "kind_of_order_is_decided_in_this_method": false}, "notes_on_the_results": {"notes": ["The remaining notes are on the crystal's structure and ground state.", "The magnetic order is undecided, since the lowest states are too close to rank with confidence.", "The gap depends on the order: in r²SCAN+U and on the same k-points, another state, with opposed spins and no net moment, has a gap that is 0.11 eV wider."], "on_the_method": {"known_error": "We have no test on magnets or on bands as narrow as its electrons' and holes', whose masses depend strongly on the functional and the U, and whose real carriers often hop as small polarons."}}, "run_times": {"this_property": ["r²SCAN+U single point with band energies, 5 runs (12 atoms, 384 k-points, spin-polarised): from 7 s (bands at 59 k-points) to 63 s (bands at 320 k-points) on 16 vCPUs, summing to 3.2 min.", "r²SCAN+U single point with band energies (12 atoms, 384 k-points, bands at 2 k-points, spin-polarised): 37 s on 4 vCPUs (Intel Xeon).", "BoltzTraP2, band interpolation and Boltzmann transport (12 atoms, 8 bands, 367 irreducible k-points): 10 s on 4 vCPUs (AMD EPYC).", "Together these used 54 vCPU-minutes."]}}